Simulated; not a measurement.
{"formula": "Eu5Ge3", "space_group": "I4/mcm", "property": "Mössbauer parameters", "of": {"nucleus": "151Eu"}, "method": {"name": "r²SCAN", "program": "dft", "known_error": "In our tests its isomer shifts missed 26 measured ones by 1.3 mm/s on average, of a range of 14."}, "notes": ["The parameters are for atoms at rest. Velocities are for the γ ray of 21.54 keV. The coupling is eQVzz, for the ground level's tabulated quadrupole moment Q of +903 mb (Stone, IAEA, INDC(NDS)-0833, 2021). A site's number counts its element's sites in the structure's order.", "The isomer shift is against EuF₃, from the density at the nucleus by a straight line that is fitted to the measured shifts of 26 sites. It spreads the shifts of Eu(II) about half as widely again as they are measured. For Eu(III) it has held only in oxides and a fluoride. Beside Cl and Br, r²SCAN left that ion partly divalent, and its shift 4 mm/s too low. We haven't compared this nucleus's calculated couplings with measured ones.", "Spin–orbit coupling is left out, which can move the gradients at and beside Eu. In our tests it moved some heavy elements' by next to nothing, and Bi's in Bi₂Se₃ by over half.", "The gradients are those of the magnetic state, whose order, uneven filling of the orbitals or slight distortion can give a site a gradient or an asymmetry that the structure's symmetry forbids.", "In a metal, Eu that is really trivalent or of intermediate valence can come out too nearly divalent, with a shift that is several mm/s too low.", "Where the asymmetry is near 1, the signs and Vzz's axis say little.", "The remaining notes are on the crystal's structure and ground state.", "r²SCAN puts Eu's filled 4f levels too high, which narrows the gap of a compound of divalent Eu or closes it, and its volume can be 5% too small.", "r²SCAN can choose the wrong magnetic order in a metal."], "values": {"sites": {"Eu1": {"isomer_shift_mm_per_s": -6.5, "quadrupole_coupling_mm_per_s": 20.17, "Vzz_1e21_V_per_m2": 16.1, "asymmetry": 0, "Vzz_axis": "along c"}, "Eu2": {"isomer_shift_mm_per_s": -7.4, "quadrupole_coupling_mm_per_s": 7.56, "Vzz_1e21_V_per_m2": 6.02, "asymmetry": 0.92, "Vzz_axis": "at 17° to its shortest bond (to Ge)"}}, "mean_isomer_shift_mm_per_s": -7.2}, "structure": {"cell": {"a": 7.893, "c": 14.844}, "sites": [["Eu", "4c", 0, 0, 0], ["Eu", "16l", 0.1755, 0.6755, 0.1461], ["Ge", "4a", 0, 0, 0.25], ["Ge", "8h", 0.3849, 0.8849, 0]], "relaxed_in": "r²SCAN", "starting_structure": "a calculated one from the Materials Project"}, "ground_state": {"method": "r²SCAN", "program": "dft", "energy_above_hull_meV_per_atom": 0, "magnetic_order": "ferromagnetic"}, "notes_on_the_results": {"notes": ["No hyperfine field is given, since in our tests at Eu and Gd its contact part was 3 to 8 times the whole measured field."]}, "run_times": {"this_property": ["r²SCAN single point with electric field gradients, 2 runs (16 atoms, spin-polarised): 70 s (200 k-points) and 2.3 min (432 k-points) on 16 vCPUs (AMD EPYC)."]}}